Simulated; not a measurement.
{"film": "hydrogenated amorphous carbon (a-C:H) with 36% H", "guest": "Sn", "charge": "0", "method": "Plane-wave PAW DFT in our DFT code, at Γ, in fixed periodic cells with one added atom of the guest. Many starts were proposed by a learned potential, and r²SCAN found every structure here, with a cutoff of 330 eV, coarse grids and a held total spin. Energies are single points at those structures, with a free spin and the program's search for lower electronic states, in r²SCAN, r²SCAN+rVV10 and PBEsol at 570 eV, and in HSE06 and DD-PBE0 at 510 eV. (The cutoffs are smooth, and the program's warnings quote their upper ends, 10% higher.) Another method may prefer another site, spin or path than r²SCAN's. DD-PBE0 is PBE0 with 1/ε∞ of exact exchange, here 0.27. A full shell with a wide gap was tested for a magnetic state only in r²SCAN. There is no spin–orbit coupling, and no thermal or zero-point term. A cell's highest filled and lowest empty Kohn–Sham levels are given where they lie at the guest, shifted for its images, which can put them outside the gap.", "cells": "The film is modelled by 5 periodic cells, with no surface, which were chosen from 12 for a low energy and a wide gap. Each was built from chosen groups, with no dangling bond, by Wooten, Winer and Weaire's bond switching on our own rough springs, at a chosen 1.75 g/cm³, so its chemistry is assumed, and a deposited film has more defects. The learned potential PET-MAD-S 1.6 then relaxed each, with or without a brief anneal, and kept whichever of 20 or more local disturbances lowered it, and r²SCAN+rVV10 relaxed it to zero stress. This record uses 2 of them.", "check_against_measurements": "This film and charge haven't been checked. In the method's main check, which it missed, singly charged ions' barriers in SiO₂ and As₂Se₃ were about a quarter too low. Six looser comparisons were from 56% too low to 31% too high, and four disputed or doubtful measurements were missed by factors of 2 to 9.", "known_errors": "Cells' barriers scatter by a median 21% of their mean. A missed chain leaves a barrier too high, and a missed site too low. Searched twice as hard from another seed, 11 barriers under 2.8 eV moved by a mean of 7% (37% at worst). Higher ones are usually too high: 11 moved by a mean of 12% (39% at worst), mostly downwards. The RPA, at r²SCAN's structures, differed from 113 full shells' barriers by a mean of 4%, and VASP's r²SCAN from 14 barriers by 1%. In cells four times as large, 9 barriers at charge +1 moved by a mean of 1.4%, and 3 other saddles weren't found again. Real films have rarer and deeper traps, and other defects, than a few small cells do.", "film_alone": {"atoms_in_a_cell": {"C": 96, "H": 54}, "density_g_per_cm3": 1.75, "r²SCAN_permittivity_at_Γ_as_a_median_of_three_cells": {"static": 3.82, "optical": 3.73}, "gap_at_Γ_eV": {"r²SCAN": 2.42, "r²SCAN+rVV10": 2.41, "PBEsol": 2.22, "HSE06": 3.15, "DD-PBE0": 4.03}}, "definitions": "A cell's barrier is the highest top on the lowest chain of hops found that takes the guest from its lowest site to a site at least 10 Å away, and counts from the lowest site. The search, in r²SCAN, pulled the guest from the low sites in many directions, ran elastic bands between some of them, converged the saddles that mattered, and relaxed to both sides of each. The other methods were run only at the first site and r²SCAN's one or two highest tops, so they can miss their own highest. It's that atom's own barrier, with no field and no other defect. The charge is the whole cell's, and the barrier has no correction for its images. The film's strain energy is that of its atoms as they stand, with the guest taken away, over the untouched film. Its lasting change compares the last site with the first, each emptied and relaxed. Two of the film's atoms count as bonded up to 0.33 Å over their covalent radii's sum, unless both are Si, Ge, B or P and they share two or more N, O or C neighbours. A bond is listed as broken or made only if their distance also changes by over 0.5 Å, and a metal's contacts with metals, Si or Ge aren't listed.", "this_charge's_mean_energy_over_the_stablest_at_mid-gap_eV": {"r²SCAN": 0.0, "HSE06": 0.0}, "mean_barrier_eV": {"r²SCAN": 2.78, "r²SCAN+rVV10": 2.76, "PBEsol": 2.83, "HSE06": 3.02, "DD-PBE0": 3.08}, "methods_spread_percent_of_r²SCAN's": 12, "methods_agree_on_the_cells'_order": true, "rates": {"about": "log₁₀ of the rate a second of such a move, from each method's mean barrier, with an assumed prefactor of 10¹³ a second, no field, and the film and the charge unchanged. An error of 0.2 eV is 1.5 powers of ten at 400 °C.", "100 °C": {"r²SCAN": -24.5, "r²SCAN+rVV10": -24.3, "PBEsol": -25.2, "HSE06": -27.8, "DD-PBE0": -28.6, "r²SCAN's_slowest_and_fastest_cells": [-31.3, -17.7]}, "400 °C": {"r²SCAN": -7.8, "r²SCAN+rVV10": -7.7, "PBEsol": -8.2, "HSE06": -9.6, "DD-PBE0": -10.1, "r²SCAN's_slowest_and_fastest_cells": [-11.6, -4.0]}}, "by_cell": {"cell 1": {"search": "233 pulls and 11 bands met 66 sites and 16 converged saddles, in 8,747 force calls, of which the last 4,156 gained little or nothing.", "barrier_eV": {"r²SCAN": 2.28, "r²SCAN+rVV10": 2.24, "PBEsol": 2.11, "HSE06": 2.46, "DD-PBE0": 2.49}, "r²SCAN": {"lowest_site": {"film's_bonds_changed": "none", "neighbours_Å": "C 2.24, C 2.30, C 2.60", "guest's_Bader_charge_e": 0.65, "cell's_moment_μB": 0, "highest_filled_level": {"over_the_film's_valence_edge_eV": 0.58, "share_on_the_guest": 0.22}, "film's_strain_energy_eV": 1.18, "atoms_within_3.6_Å_of_the_guest_xyz": "C 0.86 -0.09 2.07; C 0.27 1.25 1.91; C -2.27 0.74 1.03; H -0.40 -2.05 1.56; H -1.50 2.10 -0.37; C -2.50 -0.61 1.06; H -1.23 1.13 -2.27; H 0.89 2.12 1.72; H 2.40 -1.61 0.34; H 0.27 -2.97 -0.09; C -2.50 1.77 -0.08; C 2.27 -0.42 2.09; H -1.63 -1.56 -2.19; H 2.51 2.05 0.40; C 0.12 -0.84 3.16; C -0.79 -1.91 2.57; C 2.90 -1.21 1.21; C -2.27 0.82 -2.36; C -0.85 1.41 2.96; H 0.95 -0.71 -3.28; C -2.24 -1.42 2.34; C -3.08 1.20 -1.36; C -2.30 1.39 2.39"}, "highest_top": {"distance_from_the_lowest_site_Å": 4.9, "film's_bonds_changed_since_then": "none", "neighbours_Å": "H 2.09, H 2.17", "guest's_Bader_charge_e": 0.51, "cell's_moment_μB": 0.0, "guest's_Hirshfeld_moment_μB": 0.15, "film's_strain_energy_eV": 1.65, "atoms_within_3.6_Å_of_the_guest_xyz": "H 1.35 0.93 -1.29; H -1.15 1.18 1.42; H 1.41 -1.46 -1.50; H -0.57 -0.17 -2.49; H 2.65 0.06 -0.10; C -1.14 -1.07 -2.33; C -1.05 2.30 1.44; C -0.59 -2.21 -1.87; C 0.86 -2.42 -1.56; C 0.42 2.67 1.38; H 0.97 -2.92 -0.60; H -0.02 1.31 -2.89; H -0.46 -3.07 0.76; C 0.92 2.88 -1.10; C 1.21 3.00 0.32; C -0.40 2.86 -1.56; C 2.03 2.09 -1.64; H -0.73 -2.00 2.63; H -3.30 1.07 0.17"}, "hops": [{"top_eV": 1.76, "neighbours_at_the_top_Å": "H 2.11, H 2.26", "next_site_eV": 0.53, "neighbours_there_Å": "C 2.25, C 2.29", "guest_moves_Å": 3.5, "film's_largest_move_Å": 0.5}, {"top_eV": 1.69, "neighbours_at_the_top_Å": "H 2.19", "next_site_eV": 0.77, "neighbours_there_Å": "C 2.29, C 2.31, C 2.50, C 2.54", "guest_moves_Å": 2.7, "film's_largest_move_Å": 0.7}, {"top_eV": 2.28, "neighbours_at_the_top_Å": "H 2.09, H 2.17", "next_site_eV": 1.08, "neighbours_there_Å": "H 1.78, C 2.42, C 2.57", "guest_moves_Å": 1.6, "film's_largest_move_Å": 2.0}, {"top_eV": 2.16, "neighbours_at_the_top_Å": "H 1.79, H 2.17, H 2.23, H 2.23, H 2.29, C 2.36", "next_site_eV": 0.18, "neighbours_there_Å": "H 1.80, C 2.26, H 2.29, C 2.42", "guest_moves_Å": 4.1, "film's_largest_move_Å": 5.0}, {"top_eV": 1.81, "neighbours_at_the_top_Å": "H 1.78", "next_site_eV": 0.62, "neighbours_there_Å": "H 1.78, C 2.55", "guest_moves_Å": 5.7, "film's_largest_move_Å": 5.0}], "film's_bonds_changed_at_the_end": {"broken": {"C–H": 1}}, "lasting_change_in_the_film_eV": 0.66}}, "cell 2": {"search": "12 paths that a learned potential proposed, 267 pulls (15 of them drawing together atoms of the film that had lost a bond) and 12 bands met 101 sites and 37 converged saddles, in 13,052 force calls, of which the last 7,284 gained little or nothing.", "barrier_eV": {"r²SCAN": 3.28, "r²SCAN+rVV10": 3.27, "PBEsol": 3.55, "HSE06": 3.58, "DD-PBE0": 3.67}, "r²SCAN": {"lowest_site": {"film's_bonds_changed": {"broken": {"C–H": 1}, "made": {"C–H": 1, "C–C": 1}}, "neighbours_Å": "C 2.13, C 2.13, C 2.19, C 2.27, H 2.28", "guest's_Bader_charge_e": 1.49, "cell's_moment_μB": 0, "film's_strain_energy_eV": 4.94, "atoms_within_3.6_Å_of_the_guest_xyz": "C 1.81 0.37 1.07; C 0.59 -0.70 -1.92; C -0.62 2.07 -0.36; C -2.08 -0.87 -0.29; H -0.94 -1.16 1.72; H -1.07 0.64 -2.19; C -0.84 -0.38 -2.50; H -0.29 2.32 -1.37; H 2.14 -0.55 1.57; H 0.77 -1.78 -1.96; C -1.81 -1.31 -1.73; C 1.91 0.05 -2.25; C -2.89 0.50 -0.30; C -2.17 1.98 -0.27; C 1.54 1.42 2.11; H 0.28 -2.91 0.73; C 2.95 0.85 0.14; H 1.86 2.34 -0.92; C -0.13 3.12 0.70; H 1.71 1.10 -2.48; C -1.54 -1.11 2.63; C 3.07 -0.04 -1.15; C -1.86 0.40 2.72; H 3.09 -1.08 -0.81; C -0.89 1.28 3.05; C 1.20 2.86 1.53; C -2.72 -2.06 0.65; C 0.56 1.03 3.28"}, "highest_top": {"distance_from_the_lowest_site_Å": 5.1, "film's_bonds_changed_since_then": {"broken": {"C–H": 1, "C–C": 1}, "made": {"C–H": 1}}, "neighbours_Å": "H 2.01, H 2.04, H 2.13", "guest's_Bader_charge_e": 0.2, "cell's_moment_μB": 0.0, "guest's_Hirshfeld_moment_μB": 0.02, "highest_filled_level": {"over_the_film's_valence_edge_eV": 1.15, "share_on_the_guest": 0.39}, "film's_strain_energy_eV": 0.37, "atoms_within_3.6_Å_of_the_guest_xyz": "H -0.31 -1.86 0.69; H 0.31 1.63 -1.19; H 1.76 -0.78 0.91; H -1.76 1.23 -0.97; H -2.17 -0.33 0.97; H 2.19 1.23 -0.57; H 0.62 2.45 1.27; C 0.11 -2.67 1.31; C 2.37 -1.69 0.70; C 0.33 2.68 -1.51; H -0.69 0.71 -3.01; C -1.95 2.29 -1.18; H 2.80 -1.62 -0.29; C -3.04 -0.96 0.67; H -0.02 -2.41 2.35; C 1.52 -2.94 0.84; C -3.24 -0.87 -0.85; C 2.64 2.18 -0.89; H -1.70 2.99 0.91; C 0.98 3.36 0.78"}, "hops": [{"top_eV": 2.34, "neighbours_at_the_top_Å": "H 1.73, H 2.14, C 2.14, C 2.22, C 2.55", "next_site_eV": 1.37, "neighbours_there_Å": "H 1.75, C 2.18, C 2.33, C 2.45", "guest_moves_Å": 1.9, "film's_largest_move_Å": 2.0}, {"top_eV": 3.24, "neighbours_at_the_top_Å": "H 1.77, C 2.30, C 2.32", "next_site_eV": 1.08, "neighbours_there_Å": "H 1.79, C 2.42, C 2.48", "guest_moves_Å": 1.8, "film's_largest_move_Å": 2.6}, {"top_eV": 1.96, "neighbours_at_the_top_Å": "H 1.73, C 2.52, C 2.61, C 2.72", "next_site_eV": 0.48, "neighbours_there_Å": "H 1.75, C 2.26, C 2.62", "guest_moves_Å": 3.0, "film's_largest_move_Å": 0.9}, {"top_eV": 1.41, "neighbours_at_the_top_Å": "H 2.11, C 2.35, C 2.43", "next_site_eV": 0.8, "neighbours_there_Å": "C 2.25, C 2.34", "guest_moves_Å": 0.5, "film's_largest_move_Å": 2.3}, {"top_eV": 1.86, "neighbours_at_the_top_Å": "C 2.61", "next_site_eV": 1.33, "neighbours_there_Å": "C 2.32, C 2.38, C 2.62, C 2.73", "guest_moves_Å": 4.4, "film's_largest_move_Å": 1.0, "lesser_sites_passed": 1}, {"top_eV": 3.28, "neighbours_at_the_top_Å": "H 2.01, H 2.04, H 2.13", "next_site_eV": 1.28, "neighbours_there_Å": "H 2.09, C 2.28, C 2.43", "guest_moves_Å": 7.4, "film's_largest_move_Å": 0.3, "lesser_sites_passed": 5}], "film's_bonds_changed_at_the_end": {"broken": {"C–H": 1, "C–C": 1}, "made": {"C–H": 1}}, "lasting_change_in_the_film_eV": -2.15}}}, "doubts": ["Some of these results are doubtful; see the notes after them."], "notes_on_the_results": {"doubts": ["In cell 1 the guest leaves the film damaged, so a lower way probably exists, which may be a collective one."]}, "run_times": ["further relaxations at one charge, in r²SCAN at the searches' cutoff, in our DFT code, 2 runs (151 atoms): 760 to 3,623 s each on 8 vCPUs (AMD EPYC, Intel Xeon).", "a stretch of the search for hops, in r²SCAN at the searches' cutoff, in our DFT code, 4 runs (151 atoms): 1,780 to 7,358 s each on 16 vCPUs (AMD EPYC, Intel Xeon).", "bands that could complete a lower chain, in r²SCAN at the searches' cutoff, in our DFT code (151 atoms): 74 s on one H100.", "single points in r²SCAN, with the search for lower states, in our DFT code, 8 runs (150 to 151 atoms): 138 to 1,672 s each on 8 vCPUs (AMD EPYC 9755, Intel Xeon).", "single points in r²SCAN, then r²SCAN+rVV10, then PBEsol, with the search for lower states, in our DFT code, 6 runs (151 atoms): 97 to 724 s each on 8 vCPUs (AMD EPYC, AMD EPYC 9755, Intel Xeon).", "single points in HSE06, then DD-PBE0, with the search for lower states, in our DFT code, 6 runs (151 atoms): 24 to 37 s each on one H100.", "relaxations of the film with the guest taken out, in r²SCAN at the searches' cutoff, in our DFT code, 2 runs (150 atoms): 197 to 300 s each on 4 vCPUs (AMD EPYC, AMD EPYC 9755).", "searches for saddles and their ends with a learned potential, and not DFT, 2 runs (151 atoms): 462 to 475 s each on one shared H100.", "saddles from proposed paths, in r²SCAN at the searches' cutoff, in our DFT code (151 atoms): 2,940 s on 8 vCPUs (AMD EPYC 9755)."]}